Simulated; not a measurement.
{"fragment": "F", "formula": "F", "covered_by": "F*, 21 in the cell, or 15.4 a nm²", "face": "C54-TiSi₂(111)", "about": "Part of a network of reactions for the thermal atomic layer deposition of TiSi2 on itself. The slab was cut from the crystal at rev-vdW-DF2's lattice (a = 4.805, b = 8.267, c = 8.541 Å), and is 6.9 Å thick, with its lowest 42% of atoms held and Si outermost. In rev-vdW-DF2 it had the lowest surface energy of 26 endings of 9 low-index faces that aren't polar, each in its smallest cell, at chemical potentials midway between those of the film's equilibria with its two neighbouring solids. In rev-vdW-DF2's tests of this slab with Cl, CO and an adatom, a finer k-mesh than the energies' moved an energy of adsorption by up to 0.01 eV (1.1%), a wider cell (where the site was the same) by 0.006 eV (0.5%), and more held layers by 0.04 eV (3.5%), where the percentages are of those energies' mean size. The film is taken to be this form of the crystal, though it may grow in another, or be amorphous.", "method": "Plane-wave PAW DFT in our DFT code. rev-vdW-DF2 made the structures and vibrations, from starts that learned potentials proposed, and r²SCAN+rVV10, optB88-vdW and RPBE are single points on those structures. optB88-vdW is close kin to rev-vdW-DF2, so their agreement shows little. RPBE has no dispersion, so it binds large fragments too weakly, to the slab and to each other. A star marks what is adsorbed. Energies are electronic, with no zero-point energy unless they say so. PET-MAD ran with D3 dispersion. The slab is Ti24Si48, with its lowest 30 atoms held, in a cell of 1.36 nm² by 22.5 Å, with a dipole correction. Its k-mesh is 2×2 shifted for structures and 3×3 for energies, which are extrapolated from a Gaussian smearing of 0.2 eV. Each energy had a search for lower electronic states. rev-vdW-DF2's also tested for a magnet, and the other methods have spin only where it found one. In a bond or a structure the slab's atoms are marked (s) and the layer's (l), and z is from the slab's highest atom under the layer alone. Atoms count as bonded within 1.22 times the sum of their covalent radii plus 0.1 Å, and hollows of different stacking aren't told apart. Wavenumbers are with the slab held still, so by the reduced mass the stretch of a bond to one of its atoms is too low, by up to about half where that atom is much the lighter. The layer is held still too, so the stretch of a heavy atom's bond to one of its light atoms can be several times too low. The layer's copies are spectators, and whatever the equation names is added to them. Every structure has that same count, which stay whole on the slab but are arranged anew, and its energy is taken against the layer alone, as its own search arranged it, which needn't be the lowest way. What is added can squeeze the spectators into the rest of a small cell, which can cost more than on a wide face at this coverage. Only a metal atom that is added, bare or in a complex, may bond to spectators, and not if one of its ligands is their like. Any other bond to one counts as another species, and so as another step. Whether such a layer would form, or last at a process's temperature, isn't tested here.", "the_layer_alone_in_rev-vdW-DF2": {"copies_by_their_bonds": {"F to 1 Si and 1 Ti": 11, "F to 1 Si": 9, "F to 2 Ti": 1}, "it_rebuilds_the_face": "It moves atoms of the slab by up to about 1.7 Å."}, "known_errors": ["Against 9 binding energies of H, O and small molecules on Ru, Rh and Ir, derived from measurements, the mean absolute error was 0.33 eV (29% of the mean size) in rev-vdW-DF2, 0.49 (43%) in r²SCAN+rVV10, 0.33 (29%) in optB88-vdW and 0.29 (25%) in RPBE. In rev-vdW-DF2, all of them were too strong. RPBE's error is mostly that of NH₃ and two alkanes, which it binds too weakly or not at all. In rev-vdW-DF2, 7 differences between them of over 0.2 eV (0.61 on average) were 25% off, and 100% had the right sign. So rev-vdW-DF2 missed our pass mark (0.2 eV and 25%, with differences under 50% off and 85% right in sign). Trends between faces are barely tested. No measured case had a halogen, a precursor or a large ligand, or was on Mo or a compound.", "That check is of clean faces. Among spectators only two values were checked, water's binding among O on Ru and CO's barrier to burning among O on Rh (with 0.44 of a layer, against the measured 0.5), and the mean absolute error was 0.18 eV (20% of the mean size) in rev-vdW-DF2, 0.33 (37%) in r²SCAN+rVV10, 0.18 (21%) in optB88-vdW and 0.27 (30%) in RPBE. These are too few for a pass.", "A lower arrangement may exist. A fragment that is no step's reactant has seldom had such a start.", "Of 161 random states and tops on covered faces, a search twice as long from another seed found one lower by over 0.1 eV for 29 (18%), by 1.12 eV at most, and only a higher one for 25. It found one for 1 of the 2 that had none.", "In 14 random cases with no spin in the narrower cells, VASP's r²SCAN+rVV10 gave the saddles' heights over their two ends within 0.008 eV of this program's on average (1.0% of their mean size), and 0.04 eV at worst."], "search": "The learned potential PET-MAD relaxed 124 starts, and then 64 changes to the lowest. Some were set aside, as one of the slab's atoms left its site (14 starts). Another learned potential relaxed the lowest again. DFT relaxed 5 of the proposed structures.", "reaction": "F(g) → F*", "its_energy_eV": {"covered": {"rev-vdW-DF2": -5.2, "r²SCAN+rVV10": -5.26, "optB88-vdW": -5.2, "RPBE": -4.53, "range": "0.73 eV, 14% of their mean size (0.06 eV without RPBE)", "signs": "agree"}, "clean": {"rev-vdW-DF2": -5.02, "r²SCAN+rVV10": -4.85, "optB88-vdW": -5.01, "RPBE": -4.68}}, "rise_from_the_clean_face_eV": {"rev-vdW-DF2": -0.18, "r²SCAN+rVV10": -0.41, "optB88-vdW": -0.19, "RPBE": 0.14, "range": "0.55 eV, 239% of their mean size (0.23 eV without RPBE)", "signs": "differ, but only by RPBE's"}, "in_rev-vdW-DF2": {"bonded": "F to 1 Si and 1 Ti", "bonded_on_the_clean_face": "F to 1 Si", "bonds_to_the_slab_Å": {"F1–Si(s)": [1.68], "F1–Ti(s)": [2.22]}, "bader_charge_e": -0.85, "work_function_eV": {"the_layer_alone": 6.37, "with_it": 6.48}, "wavenumbers_cm-1": "219 301 525", "to_the_nearest_spectators_Å": ["F1–F(l) 2.48", "F1–F(l) 2.49", "F1–F(l) 2.52"], "structure_Å": "F1 0.00 0.00 -0.26; Ti(s) -0.59 -1.07 -2.10; Si(s) 1.62 0.37 -0.53; F(l) -1.37 -2.06 -0.44; F(l) 1.43 2.03 -0.32; F(l) 2.26 -0.02 0.86"}, "doubts": ["Some of these results are doubtful; see the notes after them."], "notes_on_the_results": {"doubts": ["F*, with the layer, moves an atom of the slab by about 2.1 Å, so it doesn't simply lie on the face as that was cut.", "In rev-vdW-DF2 2 of 5 starts of F* didn't stay as they were. The lowest of those moved an atom of the surface by 4.4 Å, 0.83 eV below the given state, which may be short-lived."]}, "run_times": ["a search for a fragment's layers with the learned potential PET-MAD (102 atoms): 4,499 s on 16 vCPUs (AMD EPYC).", "anneals by molecular dynamics, and relaxations with a learned potential, and not DFT (93 atoms): 82 s on one shared H100.", "relaxations with a learned potential, and not DFT, 2 runs (93 to 94 atoms): 1 to 4 s each on one shared H100.", "rev-vdW-DF2 relaxation of a slab in our DFT code, 10 runs (93 to 94 atoms): 66 to 279 s each on 16 vCPUs (AMD EPYC, Intel Xeon).", "rev-vdW-DF2 single point on a slab in our DFT code, with a search for lower electronic states, 5 runs (93 to 94 atoms): 38 to 321 s each on 16 vCPUs (AMD EPYC, Intel Xeon).", "a search for a fragment's poses with the learned potential PET-MAD (73 atoms): 71 s on 16 vCPUs (AMD EPYC).", "a search for a fragment's poses among spectators with the learned potential PET-MAD (94 atoms): 1,416 s on 16 vCPUs (Intel Xeon).", "r²SCAN+rVV10 single point on a slab in our DFT code, with a search for lower electronic states, 3 runs (93 to 94 atoms): 142 to 277 s each on 16 vCPUs (AMD EPYC, Intel Xeon).", "optB88-vdW single point on a slab in our DFT code, with a search for lower electronic states, 3 runs (93 to 94 atoms): 51 to 94 s each on 16 vCPUs (AMD EPYC, Intel Xeon).", "RPBE single point on a slab in our DFT code, with a search for lower electronic states, 3 runs (93 to 94 atoms): 49 to 66 s each on 16 vCPUs (AMD EPYC, Intel Xeon).", "rev-vdW-DF2 force constants of an adsorbate by finite differences in our DFT code (94 atoms): 172 s on 16 vCPUs (Intel Xeon)."]}